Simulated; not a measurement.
{"material": "CuAl on Ge(110)", "family": "metallic compounds on silicon and germanium", "design": {"semiconductor": "Ge", "face": "(110)", "contact": "CuAl"}, "name": "CuAl on Ge(110)", "semiconductor": "Ge", "semiconductor_face": "(110)", "contact": "CuAl", "contact_structure": "relaxed from COD 9017528", "contact_space_group": "C2/m", "spin": "none, so any magnetic order is left out", "terminating_element": null, "segregated_element": null, "method": "Periodic cells of alternating semiconductor and contact, each with two interfaces and its own orientation of the contact, which takes the strain. The learned potential PET-MAD chose each cell's endings and arrangement. Our DFT code then relaxed all but the semiconductor's middle in r²SCAN (PAW, 480 eV). A barrier joins r²SCAN's Fermi level to the bulk's HSE06 band edges through the electrostatic potential in that middle, with spin–orbit coupling in the valence edge. It and the interface energy are means of the cell's two interfaces. The interface energy is against the bulk semiconductor and the strained contact, whose strain energy is the learned potential's, at the chemical potentials given, which are in the middle of any range that is left free, and against the pure element for any added atoms. That with no reservoir has each cell at the potentials that favour it least, of those that the two crystals allow. A relaxation has settled once its forces are under 0.12 eV/Å and the next step promises under 0.03 eV, or once they are under 0.35 eV/Å and two steps have gained under 0.03 eV.", "check_against_measurements": {"summary": "This method failed its comparison with measurements on such contacts. Against published barriers of 12 compound contacts on Si and Ge, half of them sputtered nitrides and most with one reading, it was 0.30 eV off (root mean square). The difference between two contacts was 0.36 eV off, which is worse than the 0.26 eV of predicting none, and had the right sign in only 7 of 18 pairs that differ by 0.2 eV or more. Three of the nitrides, including the worst miss, had an amorphous layer at the interface, which the calculation lacks, but it fails without them too. SiGe and interface energies are unchecked. So these values are this method's, and aren't known to be a real contact's.", "properties": {}}, "known_limit": "In the comparison with measurements, six of the seven contacts on Ge whose electron barriers were calculated under 0.35 eV measure 0.49 to 0.60 eV. So a low calculated electron barrier on Ge, or a high one for holes, is probably not a real contact's.", "notes": ["every interface is clean and at 0 K; the search lets the outer 3 to 4 Å of each crystal mix, which for a reactive metal can take up most or all of the contact, as that may be only 11 Å thick", "the search is short and can miss the lowest arrangement, and the barriers have no image lowering or band bending", "the k-mesh is shifted to leave out the zone's centre, so states at a band's very edge aren't sampled; a negative barrier means that the Fermi level lies in the band, and its size is rough", "VASP supplied the band edges' small steps from the k-mesh to the true extrema, and the spin–orbit shift"], "caution": "Some of these results are doubtful; see the notes after them.", "electron_barrier_eV": 0.57, "hole_barrier_eV": 0.08, "hse06_band_gap_eV": 0.65, "interface_energy_J_per_m2": 1.03, "interface_energy_with_no_reservoir_J_per_m2": 1.13, "values_are": "means over the cells", "cells_without_a_result": 0, "barrier_standard_error_eV": 0.07, "barrier_standard_error_is": "from the 0.14 eV by which such a contact's cells usually scatter", "chemical_potentials_against_the_elements_eV": {"Ge": 0.0, "Cu": -0.24, "Al": -0.24}, "cells": [{"contact_face": "(20-1)", "contact_strains_percent": [-1.3, -5.2], "area_angstrom2": 91.1, "formula": "Al48Cu44Ge104", "electron_barrier_eV": 0.55, "hole_barrier_eV": 0.1, "interface_energy_J_per_m2": 0.97, "k_mesh": [4, 2, 1], "largest_force_eV_per_angstrom": 0.027, "relaxation_settled": true, "thickest_mixed_layer_angstrom": 0.0, "contact_atoms": 92, "contact_atoms_over_3.6_angstrom_from_the_semiconductors": 68, "structure_from_the_learned_potential": {"lattice_angstrom": [[8.027, 0.0, 0.0], [0.0, 11.351, 0.0], [-2.014, 0.164, 40.159]], "species": ["Al", "Al", "Al", "Al", "Al", "Al", "Al", "Al", "Al", "Al", "Al", "Al", "Cu", "Cu", "Cu", "Cu", "Cu", "Cu", "Cu", "Cu", "Al", "Al", "Al", "Al", "Cu", "Cu", "Cu", "Cu", "Al", "Al", "Al", "Al", "Ge", "Ge", "Ge", "Ge", "Ge", "Ge", "Ge", "Ge", "Ge", "Ge", "Ge", "Ge", "Ge", "Ge", "Ge", "Ge", "Ge", "Ge", "Ge", "Ge", "Ge", "Ge", "Ge", "Ge", "Ge", "Ge", "Ge", "Ge", "Ge", "Ge", "Ge", "Ge", "Ge", "Ge", "Ge", "Ge", "Ge", "Ge", "Ge", "Ge", "Ge", "Ge", "Ge", "Ge", "Ge", "Ge", "Ge", "Ge", "Ge", "Ge", "Ge", "Ge", "Ge", "Ge", "Ge", "Ge", "Ge", "Ge", "Ge", "Ge", "Ge", "Ge", "Ge", "Ge", "Ge", "Ge", "Ge", "Ge", "Ge", "Ge", "Ge", "Ge", "Ge", "Ge", "Ge", "Ge", "Ge", "Ge", "Ge", "Ge", "Ge", "Ge", "Ge", "Ge", "Ge", "Ge", "Ge", "Ge", "Ge", "Ge", "Ge", "Ge", "Ge", "Ge", "Ge", "Ge", "Ge", "Ge", "Ge", "Ge", "Ge", "Ge", "Ge", "Ge", "Al", "Al", "Al", "Al", "Cu", "Cu", "Cu", "Cu", "Al", "Al", "Al", "Al", "Cu", "Cu", "Cu", "Cu", "Cu", "Cu", "Cu", "Cu", "Al", "Al", "Al", "Al", "Al", "Al", "Al", "Al", "Al", "Al", "Al", "Al", "Cu", "Cu", "Cu", "Cu", "Cu", "Cu", "Cu", "Cu", "Al", "Al", "Al", "Al", "Cu", "Cu", "Cu", "Cu", "Al", "Al", "Al", "Al", "Cu", "Cu", "Cu", "Cu", "Cu", "Cu", "Cu", "Cu"], "cartesian_positions_angstrom": [[7.016, 3.538, -17.422], [1.015, 9.215, -17.423], [5.025, 9.216, -17.423], [3.004, 3.539, -17.422], [6.992, 7.298, -17.182], [1.04, 1.621, -17.179], [5.053, 1.619, -17.178], [2.978, 7.294, -17.179], [7.054, 11.063, -16.948], [0.974, 5.387, -16.948], [4.99, 5.387, -16.947], [3.04, 11.065, -16.947], [3.045, 9.082, -15.676], [4.984, 3.407, -15.673], [0.971, 3.407, -15.672], [7.058, 9.082, -15.675], [7.1, 1.84, -15.62], [0.93, 7.516, -15.624], [4.944, 7.516, -15.624], [3.086, 1.841, -15.62], [6.9, 4.078, -14.384], [2.887, 4.078, -14.383], [1.13, 9.746, -14.379], [5.143, 9.747, -14.38], [7.212, 11.154, -14.248], [4.831, 5.482, -14.249], [3.199, 11.154, -14.248], [0.818, 5.481, -14.249], [1.173, 1.319, -14.128], [6.859, 6.999, -14.13], [5.187, 1.319, -14.128], [2.845, 6.999, -14.129], [5.992, 2.747, -12.105], [1.979, 2.746, -12.106], [6.053, 8.423, -12.105], [2.04, 8.424, -12.105], [4.117, 4.325, -12.098], [0.104, 4.325, -12.098], [3.913, 10.002, -12.095], [7.927, 10.003, -12.095], [3.916, 5.685, -10.057], [7.929, 5.685, -10.058], [4.116, 11.363, -10.055], [0.102, 0.011, -10.055], [6.124, 1.427, -10.043], [5.92, 7.101, -10.044], [2.111, 1.427, -10.043], [1.907, 7.101, -10.044], [8.032, 9.939, -8.04], [4.01, 4.263, -8.04], [4.019, 9.939, -8.04], [8.024, 4.263, -8.04], [6.015, 8.512, -8.03], [2.014, 2.837, -8.03], [2.002, 8.512, -8.03], [6.028, 2.837, -8.03], [6.02, 7.095, -6.02], [6.02, 1.419, -6.02], [2.007, 7.095, -6.02], [2.007, 1.419, -6.02], [0.0, 0.0, -6.02], [0.0, 5.676, -6.02], [4.013, 0.0, -6.02], [4.013, 5.676, -6.02], [0.0, 9.932, -4.013], [0.0, 4.257, -4.013], [4.013, 9.932, -4.013], [4.013, 4.257, -4.013], [2.007, 2.838, -4.013], [2.007, 8.514, -4.013], [6.02, 2.838, -4.013], [6.02, 8.514, -4.013], [2.007, 1.419, -2.007], [2.007, 7.095, -2.007], [6.02, 1.419, -2.007], [6.02, 7.095, -2.007], [4.013, 5.676, -2.007], [4.013, 0.0, -2.007], [0.0, 5.676, -2.007], [0.0, 0.0, -2.007], [4.013, 4.257, 0.0], [4.013, 9.932, 0.0], [0.0, 4.257, 0.0], [0.0, 9.932, 0.0], [6.02, 8.514, 0.0], [6.02, 2.838, 0.0], [2.007, 8.514, 0.0], [2.007, 2.838, 0.0], [6.02, 7.095, 2.007], [6.02, 1.419, 2.007], [2.007, 7.095, 2.007], [2.007, 1.419, 2.007], [0.0, 0.0, 2.007], [0.0, 5.676, 2.007], [4.013, 0.0, 2.007], [4.013, 5.676, 2.007], [0.0, 9.932, 4.013], [0.0, 4.257, 4.013], [4.013, 9.932, 4.013], [4.013, 4.257, 4.013], [2.007, 2.838, 4.013], [2.007, 8.514, 4.013], [6.02, 2.838, 4.013], [6.02, 8.514, 4.013], [2.007, 1.419, 6.02], [2.007, 7.095, 6.02], [6.02, 1.419, 6.02], [6.02, 7.095, 6.02], [4.013, 5.676, 6.02], [4.013, 0.0, 6.02], [0.0, 5.676, 6.02], [0.0, 0.0, 6.02], [8.031, 4.257, 8.029], [4.018, 4.257, 8.029], [8.019, 9.934, 8.03], [4.005, 9.934, 8.03], [6.023, 8.508, 8.039], [2.01, 8.508, 8.039], [2.0, 2.831, 8.041], [6.013, 2.831, 8.041], [0.103, 5.668, 10.042], [4.116, 5.669, 10.042], [7.916, 11.344, 10.044], [3.903, 11.344, 10.044], [6.121, 7.083, 10.053], [2.108, 7.083, 10.053], [1.898, 1.408, 10.056], [5.912, 1.408, 10.056], [1.901, 8.443, 12.093], [5.914, 8.443, 12.093], [2.106, 2.769, 12.096], [3.982, 4.345, 12.1], [6.119, 2.769, 12.096], [7.995, 4.345, 12.1], [0.025, 10.018, 12.102], [4.038, 10.018, 12.102], [7.186, 5.778, 14.119], [3.172, 5.777, 14.12], [0.828, 0.102, 14.12], [4.841, 0.102, 14.12], [1.184, 7.292, 14.244], [5.198, 7.292, 14.244], [6.827, 1.617, 14.245], [2.814, 1.616, 14.245], [7.143, 8.697, 14.38], [0.871, 3.02, 14.381], [4.884, 3.021, 14.381], [3.129, 8.697, 14.381], [6.943, 10.931, 15.616], [2.93, 10.931, 15.616], [1.07, 5.254, 15.615], [5.083, 5.254, 15.616], [5.046, 9.367, 15.67], [2.969, 3.691, 15.671], [6.983, 3.691, 15.671], [1.032, 9.367, 15.67], [1.025, 7.383, 16.938], [6.986, 1.707, 16.939], [2.975, 1.708, 16.939], [5.038, 7.384, 16.939], [0.965, 11.156, 17.172], [7.052, 5.48, 17.172], [3.038, 5.479, 17.173], [4.978, 11.153, 17.175], [7.027, 9.232, 17.417], [0.987, 3.556, 17.417], [3.011, 9.232, 17.417], [5.001, 3.557, 17.418], [0.989, 1.566, 18.727], [5.002, 1.566, 18.726], [3.01, 7.241, 18.726], [7.024, 7.241, 18.727], [2.995, 0.03, 18.724], [7.009, 0.03, 18.723], [5.019, 5.706, 18.723], [1.006, 5.706, 18.723], [3.003, 2.24, 20.061], [7.016, 2.24, 20.06], [5.012, 7.915, 20.06], [0.999, 7.915, 20.061], [3.004, 9.306, 20.078], [7.018, 9.306, 20.078], [5.009, 3.631, 20.077], [0.996, 3.631, 20.077], [0.999, 10.698, 20.093], [5.013, 10.698, 20.094], [3.003, 5.022, 20.092], [7.017, 5.022, 20.092], [1.005, 1.556, 21.429], [5.018, 1.556, 21.429], [2.995, 7.231, 21.429], [7.009, 7.231, 21.429], [3.01, 11.372, 21.429], [7.024, 11.372, 21.429], [5.004, 5.695, 21.429], [0.99, 5.695, 21.428]]}, "structure_relaxed_in_r2scan": {"lattice_angstrom": [[8.027, 0.0, 0.0], [0.0, 11.351, 0.0], [-2.012, 0.181, 40.149]], "species": ["Al", "Al", "Al", "Al", "Al", "Al", "Al", "Al", "Al", "Al", "Al", "Al", "Cu", "Cu", "Cu", "Cu", "Cu", "Cu", "Cu", "Cu", "Al", "Al", "Al", "Al", "Cu", "Cu", "Cu", "Cu", "Al", "Al", "Al", "Al", "Ge", "Ge", "Ge", "Ge", "Ge", "Ge", "Ge", "Ge", "Ge", "Ge", "Ge", "Ge", "Ge", "Ge", "Ge", "Ge", "Ge", "Ge", "Ge", "Ge", "Ge", "Ge", "Ge", "Ge", "Ge", "Ge", "Ge", "Ge", "Ge", "Ge", "Ge", "Ge", "Ge", "Ge", "Ge", "Ge", "Ge", "Ge", "Ge", "Ge", "Ge", "Ge", "Ge", "Ge", "Ge", "Ge", "Ge", "Ge", "Ge", "Ge", "Ge", "Ge", "Ge", "Ge", "Ge", "Ge", "Ge", "Ge", "Ge", "Ge", "Ge", "Ge", "Ge", "Ge", "Ge", "Ge", "Ge", "Ge", "Ge", "Ge", "Ge", "Ge", "Ge", "Ge", "Ge", "Ge", "Ge", "Ge", "Ge", "Ge", "Ge", "Ge", "Ge", "Ge", "Ge", "Ge", "Ge", "Ge", "Ge", "Ge", "Ge", "Ge", "Ge", "Ge", "Ge", "Ge", "Ge", "Ge", "Ge", "Ge", "Ge", "Ge", "Ge", "Ge", "Al", "Al", "Al", "Al", "Cu", "Cu", "Cu", "Cu", "Al", "Al", "Al", "Al", "Cu", "Cu", "Cu", "Cu", "Cu", "Cu", "Cu", "Cu", "Al", "Al", "Al", "Al", "Al", "Al", "Al", "Al", "Al", "Al", "Al", "Al", "Cu", "Cu", "Cu", "Cu", "Cu", "Cu", "Cu", "Cu", "Al", "Al", "Al", "Al", "Cu", "Cu", "Cu", "Cu", "Al", "Al", "Al", "Al", "Cu", "Cu", "Cu", "Cu", "Cu", "Cu", "Cu", "Cu"], "cartesian_positions_angstrom": [[7.014, 3.52, -17.413], [1.014, 9.196, -17.413], [5.027, 9.196, -17.413], [3.0, 3.52, -17.413], [6.99, 7.277, -17.168], [1.037, 1.601, -17.167], [5.05, 1.601, -17.167], [2.977, 7.276, -17.168], [7.046, 11.053, -16.942], [0.981, 5.376, -16.943], [4.994, 5.376, -16.943], [3.033, 11.053, -16.942], [3.053, 9.074, -15.692], [4.975, 3.398, -15.691], [0.962, 3.398, -15.691], [7.066, 9.074, -15.692], [7.104, 1.834, -15.603], [0.924, 7.509, -15.605], [4.937, 7.509, -15.605], [3.091, 1.834, -15.603], [6.893, 4.094, -14.433], [2.88, 4.094, -14.433], [1.135, 9.768, -14.433], [5.148, 9.768, -14.433], [7.215, 11.149, -14.267], [4.827, 5.475, -14.267], [3.202, 11.15, -14.266], [0.814, 5.475, -14.267], [1.182, 1.334, -14.115], [6.846, 7.01, -14.116], [5.195, 1.334, -14.115], [2.833, 7.011, -14.116], [5.982, 2.746, -12.095], [1.969, 2.746, -12.095], [6.062, 8.422, -12.095], [2.049, 8.422, -12.095], [4.114, 4.341, -12.111], [0.101, 4.341, -12.111], [3.916, 10.017, -12.11], [7.929, 10.017, -12.11], [3.911, 5.684, -10.048], [7.924, 5.684, -10.048], [4.119, 11.361, -10.047], [0.106, 0.009, -10.047], [6.126, 1.432, -10.029], [5.918, 7.107, -10.029], [2.112, 1.432, -10.029], [1.904, 7.107, -10.029], [8.033, 9.938, -8.038], [4.01, 4.263, -8.038], [4.019, 9.938, -8.038], [8.023, 4.263, -8.038], [6.014, 8.519, -8.023], [2.015, 2.843, -8.023], [2.0, 8.518, -8.023], [6.029, 2.843, -8.023], [6.02, 7.095, -6.02], [6.02, 1.419, -6.02], [2.007, 7.095, -6.02], [2.007, 1.419, -6.02], [0.0, 0.0, -6.02], [0.0, 5.676, -6.02], [4.013, 0.0, -6.02], [4.013, 5.676, -6.02], [0.0, 9.932, -4.013], [0.0, 4.257, -4.013], [4.013, 9.932, -4.013], [4.013, 4.257, -4.013], [2.007, 2.838, -4.013], [2.007, 8.514, -4.013], [6.02, 2.838, -4.013], [6.02, 8.514, -4.013], [2.007, 1.419, -2.007], [2.007, 7.095, -2.007], [6.02, 1.419, -2.007], [6.02, 7.095, -2.007], [4.013, 5.676, -2.007], [4.013, 0.0, -2.007], [0.0, 5.676, -2.007], [0.0, 0.0, -2.007], [4.013, 4.257, 0.0], [4.013, 9.932, 0.0], [0.0, 4.257, 0.0], [0.0, 9.932, 0.0], [6.02, 8.514, 0.0], [6.02, 2.838, 0.0], [2.007, 8.514, 0.0], [2.007, 2.838, 0.0], [6.02, 7.095, 2.007], [6.02, 1.419, 2.007], [2.007, 7.095, 2.007], [2.007, 1.419, 2.007], [0.0, 0.0, 2.007], [0.0, 5.676, 2.007], [4.013, 0.0, 2.007], [4.013, 5.676, 2.007], [0.0, 9.932, 4.013], [0.0, 4.257, 4.013], [4.013, 9.932, 4.013], [4.013, 4.257, 4.013], [2.007, 2.838, 4.013], [2.007, 8.514, 4.013], [6.02, 2.838, 4.013], [6.02, 8.514, 4.013], [2.007, 1.419, 6.02], [2.007, 7.095, 6.02], [6.02, 1.419, 6.02], [6.02, 7.095, 6.02], [4.013, 5.676, 6.02], [4.013, 0.0, 6.02], [0.0, 5.676, 6.02], [0.0, 0.0, 6.02], [8.032, 4.252, 8.022], [4.019, 4.252, 8.022], [8.017, 9.927, 8.022], [4.004, 9.927, 8.022], [6.023, 8.508, 8.037], [2.01, 8.508, 8.037], [1.999, 2.833, 8.037], [6.013, 2.833, 8.037], [0.101, 5.665, 10.027], [4.114, 5.665, 10.027], [7.917, 11.34, 10.026], [3.904, 11.34, 10.026], [6.121, 7.087, 10.046], [2.107, 7.087, 10.046], [1.898, 1.411, 10.046], [5.911, 1.411, 10.046], [1.901, 8.431, 12.108], [5.914, 8.431, 12.108], [2.1, 2.755, 12.108], [3.968, 4.349, 12.092], [6.114, 2.755, 12.108], [7.982, 4.349, 12.092], [0.033, 10.025, 12.092], [4.047, 10.025, 12.092], [7.195, 5.761, 14.112], [3.181, 5.76, 14.112], [0.819, 0.085, 14.112], [4.833, 0.085, 14.112], [1.188, 7.296, 14.264], [5.201, 7.296, 14.264], [6.826, 1.621, 14.263], [2.813, 1.621, 14.263], [7.148, 8.678, 14.43], [0.866, 3.003, 14.429], [4.88, 3.003, 14.429], [3.135, 8.678, 14.43], [6.936, 10.937, 15.601], [2.923, 10.937, 15.601], [1.077, 5.262, 15.601], [5.091, 5.262, 15.601], [5.052, 9.372, 15.688], [2.961, 3.697, 15.688], [6.975, 3.697, 15.688], [1.039, 9.372, 15.688], [1.02, 7.393, 16.939], [6.994, 1.717, 16.939], [2.98, 1.718, 16.939], [5.033, 7.394, 16.94], [0.963, 11.169, 17.164], [7.051, 5.494, 17.164], [3.037, 5.494, 17.164], [4.977, 11.169, 17.164], [7.027, 9.249, 17.41], [0.986, 3.574, 17.409], [3.013, 9.249, 17.41], [5.0, 3.574, 17.409], [0.988, 1.586, 18.698], [5.001, 1.586, 18.698], [3.013, 7.262, 18.698], [7.026, 7.262, 18.698], [2.993, 0.033, 18.719], [7.006, 0.033, 18.719], [5.021, 5.708, 18.719], [1.007, 5.708, 18.719], [3.003, 2.224, 20.059], [7.017, 2.223, 20.059], [5.011, 7.9, 20.059], [0.997, 7.9, 20.059], [3.003, 9.313, 20.074], [7.016, 9.313, 20.073], [5.011, 3.637, 20.073], [0.998, 3.637, 20.073], [0.997, 10.726, 20.088], [5.011, 10.726, 20.088], [3.004, 5.05, 20.088], [7.017, 5.05, 20.088], [1.007, 1.566, 21.427], [5.021, 1.566, 21.427], [2.994, 7.242, 21.427], [7.007, 7.242, 21.427], [3.013, 11.364, 21.448], [7.026, 11.364, 21.448], [5.002, 5.688, 21.448], [0.988, 5.688, 21.448]]}}, {"contact_face": "(001)", "contact_strains_percent": [-1.3, -5.2], "area_angstrom2": 91.1, "formula": "Al60Cu56Ge104", "electron_barrier_eV": 0.59, "hole_barrier_eV": 0.06, "interface_energy_J_per_m2": 1.03, "rough_electron_barriers_at_the_semiconductors_upper_and_lower_faces_from_the_field_in_its_middle_eV": [0.67, 0.52], "k_mesh": [4, 2, 1], "largest_force_eV_per_angstrom": 0.089, "relaxation_settled": true, "thickest_mixed_layer_angstrom": 0.0, "contact_atoms": 116, "contact_atoms_over_3.6_angstrom_from_the_semiconductors": 90, "structure_from_the_learned_potential": {"lattice_angstrom": [[8.027, 0.0, 0.0], [0.0, 11.351, 0.0], [-1.006, 4.915, 43.558]], "species": ["Cu", "Cu", "Cu", "Cu", "Al", "Al", "Al", "Al", "Cu", "Cu", "Cu", "Cu", "Al", "Al", "Al", "Al", "Cu", "Cu", "Cu", "Cu", "Al", "Al", "Al", "Al", "Ge", "Ge", "Ge", "Ge", "Ge", "Ge", "Ge", "Ge", "Ge", "Ge", "Ge", "Ge", "Ge", "Ge", "Ge", "Ge", "Ge", "Ge", "Ge", "Ge", "Ge", "Ge", "Ge", "Ge", "Ge", "Ge", "Ge", "Ge", "Ge", "Ge", "Ge", "Ge", "Ge", "Ge", "Ge", "Ge", "Ge", "Ge", "Ge", "Ge", "Ge", "Ge", "Ge", "Ge", "Ge", "Ge", "Ge", "Ge", "Ge", "Ge", "Ge", "Ge", "Ge", "Ge", "Ge", "Ge", "Ge", "Ge", "Ge", "Ge", "Ge", "Ge", "Ge", "Ge", "Ge", "Ge", "Ge", "Ge", "Ge", "Ge", "Ge", "Ge", "Ge", "Ge", "Ge", "Ge", "Ge", "Ge", "Ge", "Ge", "Ge", "Ge", "Ge", "Ge", "Ge", "Ge", "Ge", "Ge", "Ge", "Ge", "Ge", "Ge", "Ge", "Ge", "Ge", "Ge", "Ge", "Ge", "Ge", "Ge", "Ge", "Ge", "Ge", "Ge", "Al", "Al", "Al", "Al", "Al", "Al", "Al", "Al", "Cu", "Cu", "Cu", "Cu", "Cu", "Cu", "Cu", "Cu", "Al", "Al", "Al", "Al", "Cu", "Cu", "Cu", "Cu", "Cu", "Cu", "Cu", "Cu", "Al", "Al", "Al", "Al", "Al", "Al", "Al", "Al", "Cu", "Cu", "Cu", "Cu", "Al", "Al", "Al", "Al", "Al", "Al", "Al", "Al", "Cu", "Cu", "Cu", "Cu", "Cu", "Cu", "Cu", "Cu", "Al", "Al", "Al", "Al", "Cu", "Cu", "Cu", "Cu", "Cu", "Cu", "Cu", "Cu", "Al", "Al", "Al", "Al", "Al", "Al", "Al", "Al", "Cu", "Cu", "Cu", "Cu", "Al", "Al", "Al", "Al", "Al", "Al", "Al", "Al", "Cu", "Cu", "Cu", "Cu"], "cartesian_positions_angstrom": [[5.078, 5.761, -16.181], [1.065, 5.761, -16.181], [2.954, 0.084, -16.179], [6.967, 0.085, -16.179], [7.077, 7.206, -15.867], [4.97, 1.531, -15.865], [0.956, 1.531, -15.865], [3.064, 7.206, -15.867], [7.054, 3.067, -15.744], [4.992, 8.742, -15.744], [0.979, 8.742, -15.744], [3.041, 3.068, -15.744], [2.909, 9.49, -14.462], [1.112, 3.816, -14.462], [5.126, 3.816, -14.462], [6.922, 9.49, -14.463], [4.866, 10.958, -14.402], [3.168, 5.283, -14.404], [7.181, 5.283, -14.404], [0.853, 10.958, -14.402], [5.176, 6.842, -13.919], [6.872, 1.17, -13.92], [1.163, 6.841, -13.918], [2.86, 1.171, -13.92], [4.072, 10.03, -12.163], [0.058, 10.03, -12.163], [3.959, 4.353, -12.162], [7.972, 4.353, -12.162], [1.933, 8.434, -12.07], [2.082, 2.757, -12.069], [5.947, 8.434, -12.07], [6.096, 2.757, -12.07], [3.926, 0.011, -10.071], [7.939, 0.011, -10.071], [4.106, 5.688, -10.072], [0.093, 5.688, -10.072], [6.112, 7.108, -10.019], [2.099, 7.108, -10.019], [1.92, 1.431, -10.018], [5.934, 1.431, -10.018], [8.031, 9.941, -8.047], [4.012, 4.267, -8.048], [4.018, 9.941, -8.047], [8.025, 4.267, -8.048], [1.996, 2.846, -8.018], [2.02, 8.52, -8.018], [6.009, 2.846, -8.018], [6.034, 8.52, -8.018], [6.02, 7.095, -6.02], [6.02, 1.419, -6.02], [2.007, 7.095, -6.02], [2.007, 1.419, -6.02], [0.0, 0.0, -6.02], [0.0, 5.676, -6.02], [4.013, 0.0, -6.02], [4.013, 5.676, -6.02], [0.0, 9.932, -4.013], [0.0, 4.257, -4.013], [4.013, 9.932, -4.013], [4.013, 4.257, -4.013], [2.007, 2.838, -4.013], [2.007, 8.514, -4.013], [6.02, 2.838, -4.013], [6.02, 8.514, -4.013], [2.007, 1.419, -2.007], [2.007, 7.095, -2.007], [6.02, 1.419, -2.007], [6.02, 7.095, -2.007], [4.013, 5.676, -2.007], [4.013, 0.0, -2.007], [0.0, 5.676, -2.007], [0.0, 0.0, -2.007], [4.013, 4.257, 0.0], [4.013, 9.932, 0.0], [0.0, 4.257, 0.0], [0.0, 9.932, 0.0], [6.02, 8.514, 0.0], [6.02, 2.838, 0.0], [2.007, 8.514, 0.0], [2.007, 2.838, 0.0], [6.02, 7.095, 2.007], [6.02, 1.419, 2.007], [2.007, 7.095, 2.007], [2.007, 1.419, 2.007], [0.0, 0.0, 2.007], [0.0, 5.676, 2.007], [4.013, 0.0, 2.007], [4.013, 5.676, 2.007], [0.0, 9.932, 4.013], [0.0, 4.257, 4.013], [4.013, 9.932, 4.013], [4.013, 4.257, 4.013], [2.007, 2.838, 4.013], [2.007, 8.514, 4.013], [6.02, 2.838, 4.013], [6.02, 8.514, 4.013], [2.007, 1.419, 6.02], [2.007, 7.095, 6.02], [6.02, 1.419, 6.02], [6.02, 7.095, 6.02], [4.013, 5.676, 6.02], [4.013, 0.0, 6.02], [0.0, 5.676, 6.02], [0.0, 0.0, 6.02], [8.026, 4.244, 7.996], [4.013, 4.244, 7.996], [4.011, 9.931, 8.05], [8.024, 9.935, 8.056], [6.019, 2.804, 8.05], [2.006, 2.804, 8.05], [6.019, 8.518, 8.056], [2.003, 8.518, 8.056], [8.023, 5.754, 9.922], [4.009, 5.756, 9.919], [6.015, 1.353, 10.07], [2.004, 1.353, 10.07], [4.009, 11.28, 10.12], [6.016, 7.159, 10.114], [8.022, 11.283, 10.132], [2.002, 7.159, 10.114], [8.027, 4.252, 11.783], [4.013, 4.258, 11.782], [2.008, 2.879, 11.961], [6.016, 2.88, 11.961], [4.011, 10.222, 12.409], [8.024, 10.265, 12.447], [6.013, 8.296, 12.426], [2.009, 8.296, 12.426], [2.025, 10.889, 14.019], [5.994, 10.888, 14.019], [4.009, 5.357, 13.944], [8.022, 5.343, 13.948], [6.014, 2.419, 14.415], [2.003, 2.418, 14.415], [8.024, 8.236, 14.396], [4.011, 8.226, 14.425], [6.02, 6.83, 14.463], [2.001, 6.83, 14.463], [8.022, 1.034, 14.777], [4.009, 1.064, 14.842], [8.023, 3.338, 15.699], [4.009, 3.373, 15.705], [2.004, 8.959, 15.828], [6.02, 8.959, 15.828], [6.025, 4.8, 15.795], [1.993, 4.8, 15.795], [8.024, 10.389, 16.029], [4.011, 10.39, 16.039], [8.024, 6.272, 16.223], [1.999, 0.491, 16.3], [6.021, 0.492, 16.3], [4.01, 6.249, 16.234], [4.012, 8.495, 17.426], [6.018, 2.884, 17.298], [8.025, 8.5, 17.431], [2.003, 2.884, 17.298], [4.012, 1.429, 17.532], [6.019, 7.008, 17.556], [8.025, 1.426, 17.526], [2.004, 7.008, 17.555], [4.009, 4.329, 17.984], [6.019, 9.943, 18.082], [8.022, 4.332, 17.971], [2.002, 9.943, 18.082], [6.019, 0.934, 18.886], [8.024, 6.596, 18.93], [2.004, 0.934, 18.886], [4.011, 6.596, 18.929], [6.016, 3.243, 19.746], [8.025, 8.908, 19.824], [2.002, 3.243, 19.746], [4.012, 8.909, 19.822], [6.018, 6.139, 20.274], [8.027, 0.474, 20.241], [2.005, 6.139, 20.273], [4.014, 0.474, 20.24], [6.02, 10.378, 20.485], [8.024, 4.68, 20.43], [2.007, 10.378, 20.485], [4.01, 4.682, 20.436], [6.02, 1.329, 21.529], [8.025, 6.984, 21.552], [2.007, 1.329, 21.529], [4.012, 6.986, 21.552], [6.02, 8.444, 21.82], [8.024, 2.769, 21.786], [2.007, 8.444, 21.819], [4.01, 2.768, 21.786], [6.014, 4.215, 22.041], [8.03, 9.904, 22.074], [2.0, 4.216, 22.041], [4.017, 9.904, 22.073], [6.014, 6.518, 23.156], [8.032, 0.858, 23.151], [2.001, 6.518, 23.157], [4.019, 0.858, 23.152], [6.032, 10.758, 23.339], [8.016, 5.059, 23.333], [2.018, 10.758, 23.339], [4.002, 5.059, 23.333], [6.021, 2.304, 23.812], [8.021, 7.97, 23.827], [2.008, 2.304, 23.812], [4.008, 7.97, 23.827], [8.047, 10.288, 24.688], [1.984, 4.608, 24.689], [4.034, 10.288, 24.688], [5.998, 4.608, 24.689], [8.025, 1.236, 25.589], [2.006, 6.906, 25.595], [4.012, 1.235, 25.589], [6.019, 6.906, 25.594], [7.994, 4.19, 26.049], [2.04, 9.866, 26.048], [3.98, 4.19, 26.049], [6.053, 9.866, 26.048], [8.045, 8.371, 26.239], [1.988, 2.694, 26.235], [4.032, 8.371, 26.238], [6.002, 2.694, 26.235]]}, "structure_relaxed_in_r2scan": {"lattice_angstrom": [[8.027, 0.0, 0.0], [0.0, 11.351, 0.0], [-1.001, 4.848, 43.62]], "species": ["Cu", "Cu", "Cu", "Cu", "Al", "Al", "Al", "Al", "Cu", "Cu", "Cu", "Cu", "Al", "Al", "Al", "Al", "Cu", "Cu", "Cu", "Cu", "Al", "Al", "Al", "Al", "Ge", "Ge", "Ge", "Ge", "Ge", "Ge", "Ge", "Ge", "Ge", "Ge", "Ge", "Ge", "Ge", "Ge", "Ge", "Ge", "Ge", "Ge", "Ge", "Ge", "Ge", "Ge", "Ge", "Ge", "Ge", "Ge", "Ge", "Ge", "Ge", "Ge", "Ge", "Ge", "Ge", "Ge", "Ge", "Ge", "Ge", "Ge", "Ge", "Ge", "Ge", "Ge", "Ge", "Ge", "Ge", "Ge", "Ge", "Ge", "Ge", "Ge", "Ge", "Ge", "Ge", "Ge", "Ge", "Ge", "Ge", "Ge", "Ge", "Ge", "Ge", "Ge", "Ge", "Ge", "Ge", "Ge", "Ge", "Ge", "Ge", "Ge", "Ge", "Ge", "Ge", "Ge", "Ge", "Ge", "Ge", "Ge", "Ge", "Ge", "Ge", "Ge", "Ge", "Ge", "Ge", "Ge", "Ge", "Ge", "Ge", "Ge", "Ge", "Ge", "Ge", "Ge", "Ge", "Ge", "Ge", "Ge", "Ge", "Ge", "Ge", "Ge", "Ge", "Ge", "Al", "Al", "Al", "Al", "Al", "Al", "Al", "Al", "Cu", "Cu", "Cu", "Cu", "Cu", "Cu", "Cu", "Cu", "Al", "Al", "Al", "Al", "Cu", "Cu", "Cu", "Cu", "Cu", "Cu", "Cu", "Cu", "Al", "Al", "Al", "Al", "Al", "Al", "Al", "Al", "Cu", "Cu", "Cu", "Cu", "Al", "Al", "Al", "Al", "Al", "Al", "Al", "Al", "Cu", "Cu", "Cu", "Cu", "Cu", "Cu", "Cu", "Cu", "Al", "Al", "Al", "Al", "Cu", "Cu", "Cu", "Cu", "Cu", "Cu", "Cu", "Cu", "Al", "Al", "Al", "Al", "Al", "Al", "Al", "Al", "Cu", "Cu", "Cu", "Cu", "Al", "Al", "Al", "Al", "Al", "Al", "Al", "Al", "Cu", "Cu", "Cu", "Cu"], "cartesian_positions_angstrom": [[5.078, 5.83, -16.235], [1.065, 5.831, -16.235], [2.951, 0.148, -16.222], [6.964, 0.148, -16.222], [7.08, 7.265, -15.897], [4.964, 1.587, -15.889], [0.95, 1.587, -15.889], [3.067, 7.264, -15.897], [7.066, 3.125, -15.758], [4.98, 8.801, -15.766], [0.967, 8.801, -15.766], [3.053, 3.125, -15.758], [2.883, 9.578, -14.517], [1.136, 3.904, -14.515], [5.149, 3.904, -14.514], [6.896, 9.578, -14.516], [4.839, 11.007, -14.406], [3.196, 5.334, -14.412], [7.21, 5.334, -14.413], [0.825, 11.007, -14.406], [5.212, 6.909, -13.958], [6.833, 1.228, -13.952], [1.198, 6.909, -13.958], [2.82, 1.229, -13.952], [4.046, 9.977, -12.164], [0.033, 9.978, -12.164], [3.991, 4.311, -12.162], [8.004, 4.311, -12.163], [1.921, 8.391, -12.036], [2.1, 2.722, -12.038], [5.935, 8.391, -12.036], [6.114, 2.722, -12.038], [3.918, -0.026, -10.065], [7.931, -0.026, -10.065], [4.115, 5.648, -10.06], [0.102, 5.648, -10.06], [6.115, 7.069, -9.996], [2.102, 7.069, -9.996], [1.918, 1.396, -9.999], [5.931, 1.396, -9.999], [8.033, 9.924, -8.039], [4.01, 4.247, -8.037], [4.02, 9.924, -8.039], [8.023, 4.247, -8.037], [1.993, 2.828, -8.013], [2.023, 8.505, -8.013], [6.006, 2.828, -8.013], [6.037, 8.505, -8.013], [6.02, 7.095, -6.02], [6.02, 1.419, -6.02], [2.007, 7.095, -6.02], [2.007, 1.419, -6.02], [0.0, 0.0, -6.02], [0.0, 5.676, -6.02], [4.013, 0.0, -6.02], [4.013, 5.676, -6.02], [0.0, 9.932, -4.013], [0.0, 4.257, -4.013], [4.013, 9.932, -4.013], [4.013, 4.257, -4.013], [2.007, 2.838, -4.013], [2.007, 8.514, -4.013], [6.02, 2.838, -4.013], [6.02, 8.514, -4.013], [2.007, 1.419, -2.007], [2.007, 7.095, -2.007], [6.02, 1.419, -2.007], [6.02, 7.095, -2.007], [4.013, 5.676, -2.007], [4.013, 0.0, -2.007], [0.0, 5.676, -2.007], [0.0, 0.0, -2.007], [4.013, 4.257, 0.0], [4.013, 9.932, 0.0], [0.0, 4.257, 0.0], [0.0, 9.932, 0.0], [6.02, 8.514, 0.0], [6.02, 2.838, 0.0], [2.007, 8.514, 0.0], [2.007, 2.838, 0.0], [6.02, 7.095, 2.007], [6.02, 1.419, 2.007], [2.007, 7.095, 2.007], [2.007, 1.419, 2.007], [0.0, 0.0, 2.007], [0.0, 5.676, 2.007], [4.013, 0.0, 2.007], [4.013, 5.676, 2.007], [0.0, 9.932, 4.013], [0.0, 4.257, 4.013], [4.013, 9.932, 4.013], [4.013, 4.257, 4.013], [2.007, 2.838, 4.013], [2.007, 8.514, 4.013], [6.02, 2.838, 4.013], [6.02, 8.514, 4.013], [2.007, 1.419, 6.02], [2.007, 7.095, 6.02], [6.02, 1.419, 6.02], [6.02, 7.095, 6.02], [4.013, 5.676, 6.02], [4.013, 0.0, 6.02], [0.0, 5.676, 6.02], [0.0, 0.0, 6.02], [8.023, 4.228, 7.987], [4.009, 4.229, 7.988], [4.01, 9.922, 8.024], [8.023, 9.923, 8.028], [6.015, 2.802, 8.049], [2.003, 2.802, 8.05], [6.016, 8.522, 8.029], [2.002, 8.523, 8.029], [8.02, 5.729, 9.909], [4.007, 5.729, 9.911], [6.012, 1.35, 10.058], [1.999, 1.35, 10.058], [4.005, 11.28, 10.07], [6.014, 7.117, 10.039], [8.018, 11.283, 10.077], [2.0, 7.117, 10.039], [8.02, 4.248, 11.793], [4.007, 4.249, 11.796], [1.999, 2.858, 11.969], [6.012, 2.859, 11.969], [4.005, 10.21, 12.365], [8.019, 10.266, 12.398], [6.01, 8.225, 12.334], [2.005, 8.224, 12.335], [2.02, 10.873, 14.03], [5.999, 10.872, 14.03], [4.008, 5.377, 13.951], [8.022, 5.375, 13.947], [6.016, 2.422, 14.429], [2.012, 2.422, 14.429], [8.024, 8.261, 14.382], [4.011, 8.248, 14.41], [6.022, 6.844, 14.447], [2.002, 6.844, 14.447], [8.024, 1.046, 14.771], [4.011, 1.062, 14.816], [8.026, 3.353, 15.698], [4.012, 3.366, 15.702], [2.002, 8.963, 15.817], [6.021, 8.963, 15.818], [6.02, 4.82, 15.803], [2.002, 4.82, 15.803], [8.026, 10.409, 16.05], [4.013, 10.407, 16.057], [8.026, 6.301, 16.223], [2.003, 0.52, 16.303], [6.023, 0.521, 16.303], [4.013, 6.283, 16.238], [4.011, 8.505, 17.437], [6.02, 2.885, 17.309], [8.024, 8.51, 17.44], [2.005, 2.885, 17.308], [4.013, 1.436, 17.541], [6.02, 7.023, 17.559], [8.027, 1.432, 17.537], [2.003, 7.024, 17.559], [4.015, 4.332, 17.982], [6.017, 9.948, 18.073], [8.029, 4.338, 17.976], [2.002, 9.948, 18.073], [6.021, 0.942, 18.899], [8.025, 6.608, 18.926], [2.007, 0.942, 18.899], [4.011, 6.606, 18.926], [6.016, 3.252, 19.75], [8.028, 8.902, 19.838], [2.0, 3.252, 19.75], [4.015, 8.901, 19.837], [6.018, 6.164, 20.274], [8.028, 0.48, 20.252], [2.005, 6.164, 20.274], [4.015, 0.48, 20.25], [6.02, 10.374, 20.475], [8.026, 4.687, 20.423], [2.007, 10.374, 20.475], [4.013, 4.686, 20.424], [6.02, 1.318, 21.534], [8.026, 6.956, 21.574], [2.007, 1.318, 21.534], [4.013, 6.957, 21.574], [6.02, 8.447, 21.839], [8.027, 2.78, 21.799], [2.006, 8.447, 21.839], [4.014, 2.779, 21.799], [6.018, 4.25, 22.058], [8.031, 9.927, 22.096], [2.004, 4.25, 22.058], [4.017, 9.926, 22.096], [6.013, 6.53, 23.2], [8.035, 0.872, 23.18], [2.0, 6.53, 23.2], [4.022, 0.872, 23.18], [6.034, 10.756, 23.36], [8.015, 5.052, 23.362], [2.021, 10.756, 23.36], [4.002, 5.052, 23.362], [6.025, 2.318, 23.832], [8.024, 7.976, 23.851], [2.011, 2.318, 23.832], [4.01, 7.976, 23.851], [8.049, 10.302, 24.716], [1.99, 4.623, 24.721], [4.035, 10.302, 24.716], [6.003, 4.623, 24.721], [8.016, 1.267, 25.605], [2.022, 6.928, 25.624], [4.003, 1.266, 25.605], [6.036, 6.927, 25.624], [7.993, 4.192, 26.084], [2.047, 9.862, 26.086], [3.98, 4.192, 26.084], [6.06, 9.862, 26.086], [8.051, 8.379, 26.268], [1.989, 2.704, 26.26], [4.037, 8.379, 26.268], [6.002, 2.704, 26.26]]}}, {"contact_face": "(111)", "contact_strains_percent": [0.8, -6.0], "area_angstrom2": 91.1, "formula": "Al50Cu42Ge104", "electron_barrier_eV": 0.56, "hole_barrier_eV": 0.1, "interface_energy_J_per_m2": 1.04, "k_mesh": [4, 2, 1], "largest_force_eV_per_angstrom": 0.037, "relaxation_settled": true, "thickest_mixed_layer_angstrom": 0.0, "contact_atoms": 92, "contact_atoms_over_3.6_angstrom_from_the_semiconductors": 68, "structure_from_the_learned_potential": {"lattice_angstrom": [[-8.027, 0.0, 0.0], [-4.013, -11.351, 0.0], [1.97, 1.874, 40.326]], "species": ["Al", "Al", "Al", "Al", "Cu", "Cu", "Cu", "Cu", "Cu", "Cu", "Cu", "Cu", "Al", "Al", "Al", "Al", "Al", "Al", "Cu", "Cu", "Al", "Al", "Al", "Al", "Ge", "Ge", "Ge", "Ge", "Ge", "Ge", "Ge", "Ge", "Ge", "Ge", "Ge", "Ge", "Ge", "Ge", "Ge", "Ge", "Ge", "Ge", "Ge", "Ge", "Ge", "Ge", "Ge", "Ge", "Ge", "Ge", "Ge", "Ge", "Ge", "Ge", "Ge", "Ge", "Ge", "Ge", "Ge", "Ge", "Ge", "Ge", "Ge", "Ge", "Ge", "Ge", "Ge", "Ge", "Ge", "Ge", "Ge", "Ge", "Ge", "Ge", "Ge", "Ge", "Ge", "Ge", "Ge", "Ge", "Ge", "Ge", "Ge", "Ge", "Ge", "Ge", "Ge", "Ge", "Ge", "Ge", "Ge", "Ge", "Ge", "Ge", "Ge", "Ge", "Ge", "Ge", "Ge", "Ge", "Ge", "Ge", "Ge", "Ge", "Ge", "Ge", "Ge", "Ge", "Ge", "Ge", "Ge", "Ge", "Ge", "Ge", "Ge", "Ge", "Ge", "Ge", "Ge", "Ge", "Ge", "Ge", "Ge", "Ge", "Ge", "Ge", "Ge", "Ge", "Al", "Al", "Al", "Al", "Cu", "Cu", "Al", "Al", "Al", "Al", "Al", "Al", "Cu", "Cu", "Cu", "Cu", "Cu", "Cu", "Cu", "Cu", "Al", "Al", "Al", "Al", "Al", "Al", "Cu", "Cu", "Al", "Al", "Al", "Al", "Cu", "Cu", "Cu", "Cu", "Cu", "Cu", "Cu", "Cu", "Al", "Al", "Al", "Al", "Al", "Al", "Cu", "Cu", "Al", "Al", "Al", "Al", "Cu", "Cu", "Cu", "Cu", "Cu", "Cu", "Cu", "Cu", "Al", "Al", "Al", "Al", "Al", "Al", "Cu", "Cu"], "cartesian_positions_angstrom": [[-6.967, -6.072, -17.191], [-0.828, -0.389, -17.172], [-6.792, -9.359, -16.812], [-8.901, -3.712, -16.784], [-9.047, -9.91, -15.95], [-3.268, -4.172, -15.918], [-9.301, -5.911, -15.85], [-3.004, -0.21, -15.825], [-2.985, -7.711, -15.706], [-5.041, -2.032, -15.698], [-6.871, -0.244, -15.675], [-5.117, -5.898, -15.657], [-5.147, -8.258, -14.766], [-7.403, -2.487, -14.702], [-8.782, -7.902, -14.478], [-2.879, -2.157, -14.439], [-7.358, -5.53, -14.355], [-4.972, -11.323, -14.3], [-9.359, -4.002, -14.279], [-6.992, -9.687, -14.263], [-5.178, -3.968, -14.182], [-10.882, -9.654, -14.16], [-4.803, -0.155, -14.052], [-3.119, -5.848, -14.048], [-6.063, -8.548, -12.225], [-8.125, -1.369, -12.193], [-7.931, -6.964, -12.151], [-1.958, -2.974, -12.122], [-6.017, -2.888, -12.044], [-10.03, -8.526, -12.026], [-3.97, -7.043, -12.019], [-4.063, -1.414, -11.991], [-5.923, -9.914, -10.133], [-7.946, -0.01, -10.117], [-9.939, -9.952, -10.04], [-8.108, -5.669, -10.052], [-2.106, -4.285, -10.04], [-3.909, 0.014, -10.023], [-6.109, -4.257, -10.016], [-4.112, -5.688, -10.0], [-6.014, -8.534, -8.066], [-8.027, -1.392, -8.058], [-2.002, -2.839, -8.04], [-10.029, -8.525, -8.033], [-8.03, -7.1, -8.041], [-6.03, -2.822, -8.023], [-4.0, -1.414, -8.023], [-4.02, -7.107, -8.009], [-10.033, -9.932, -6.02], [-6.02, -9.932, -6.02], [-6.02, -4.257, -6.02], [-2.007, -4.257, -6.02], [-8.027, -5.676, -6.02], [-4.013, -5.676, -6.02], [-8.027, -11.351, -6.02], [-4.013, -11.351, -6.02], [-8.027, -7.095, -4.013], [-4.013, -7.095, -4.013], [-4.013, -1.419, -4.013], [-8.027, -1.419, -4.013], [-6.02, -2.838, -4.013], [-2.007, -2.838, -4.013], [-6.02, -8.514, -4.013], [-10.033, -8.514, -4.013], [-6.02, -4.257, -2.007], [-2.007, -4.257, -2.007], [-6.02, -9.932, -2.007], [-10.033, -9.932, -2.007], [-8.027, -11.351, -2.007], [-4.013, -11.351, -2.007], [-4.013, -5.676, -2.007], [-8.027, -5.676, -2.007], [-4.013, -1.419, 0.0], [-8.027, -1.419, 0.0], [-4.013, -7.095, 0.0], [-8.027, -7.095, 0.0], [-6.02, -8.514, 0.0], [-10.033, -8.514, 0.0], [-2.007, -2.838, 0.0], [-6.02, -2.838, 0.0], [-6.02, -9.932, 2.007], [-10.033, -9.932, 2.007], [-2.007, -4.257, 2.007], [-6.02, -4.257, 2.007], [-4.013, -5.676, 2.007], [-8.027, -5.676, 2.007], [-4.013, -11.351, 2.007], [-8.027, -11.351, 2.007], [-4.013, -7.095, 4.013], [-8.027, -7.095, 4.013], [-8.027, -1.419, 4.013], [-4.013, -1.419, 4.013], [-2.007, -2.838, 4.013], [-6.02, -2.838, 4.013], [-10.033, -8.514, 4.013], [-6.02, -8.514, 4.013], [-2.007, -4.257, 6.02], [-6.02, -4.257, 6.02], [-10.033, -9.932, 6.02], [-6.02, -9.932, 6.02], [-4.013, -11.351, 6.02], [-8.027, -11.351, 6.02], [-8.027, -5.676, 6.02], [-4.013, -5.676, 6.02], [-6.016, -8.499, 8.007], [-8.019, -1.436, 8.02], [-2.023, -2.842, 8.023], [-4.021, -1.42, 8.036], [-8.032, -7.082, 8.031], [-10.031, -8.506, 8.039], [-4.021, -7.074, 8.064], [-6.023, -2.866, 8.058], [-5.921, -9.921, 9.994], [-7.936, 0.002, 10.01], [-2.114, -4.273, 10.021], [-7.927, -11.323, 10.033], [-9.951, -9.939, 10.047], [-8.124, -5.659, 10.041], [-6.1, -4.253, 10.113], [-4.108, -5.7, 10.135], [-1.953, -2.842, 11.985], [-6.063, -8.564, 12.008], [-8.034, -7.087, 12.026], [-8.025, -1.372, 12.034], [-4.057, -1.286, 12.111], [-10.128, -8.65, 12.147], [-5.915, -2.89, 12.182], [-3.973, -7.069, 12.222], [-6.905, -9.746, 14.041], [-9.243, -4.087, 14.046], [-7.179, -5.949, 14.156], [-0.842, -0.28, 14.167], [-3.039, -5.911, 14.253], [-4.681, -0.242, 14.267], [-5.067, -4.289, 14.286], [-10.697, -10.075, 14.343], [-3.145, -2.092, 14.433], [-9.274, -7.696, 14.475], [-6.637, -1.759, 14.684], [-4.885, -7.332, 14.758], [-4.909, -9.699, 15.645], [-7.179, -4.0, 15.666], [-0.978, -2.213, 15.69], [-7.043, -7.891, 15.7], [-3.02, -4.04, 15.814], [-8.755, -9.688, 15.84], [-2.748, -0.075, 15.907], [-9.013, -5.685, 15.944], [-5.142, -0.537, 16.77], [-3.238, -6.241, 16.801], [-5.189, -3.857, 17.158], [-11.086, -9.527, 17.178], [-2.947, -2.156, 17.276], [-8.968, -7.808, 17.303], [-4.984, -7.813, 17.258], [-6.972, -2.091, 17.242], [-6.893, -6.002, 17.302], [-0.784, -0.341, 17.345], [-8.741, -3.714, 17.686], [-6.69, -9.453, 17.622], [-9.027, -9.924, 18.525], [-3.074, -4.249, 18.504], [-3.087, -0.269, 18.657], [-9.139, -5.92, 18.662], [-4.935, -5.895, 18.762], [-6.869, -0.208, 18.772], [-2.967, -7.59, 18.877], [-4.964, -1.925, 18.853], [-7.289, -2.406, 19.739], [-5.271, -8.109, 19.74], [-1.152, -0.077, 20.12], [-7.187, -5.766, 20.109], [-5.052, -4.026, 20.153], [-11.038, -9.697, 20.159], [-7.037, -9.706, 20.148], [-9.051, -4.019, 20.168], [-8.899, -7.961, 20.204], [-2.894, -2.299, 20.193], [-2.79, -5.615, 20.576], [-8.798, -11.318, 20.577], [-7.111, -0.448, 21.462], [-5.094, -6.133, 21.438], [-5.206, -2.164, 21.544], [-3.128, -7.829, 21.553], [-6.949, -7.804, 21.653], [-0.961, -2.106, 21.661], [-4.988, -9.478, 21.81], [-7.059, -3.803, 21.79], [-9.393, -4.275, 22.693], [-7.346, -10.009, 22.63], [-3.262, -2.031, 22.968], [-9.192, -7.722, 23.01], [-7.118, -5.917, 23.011], [-1.103, -0.217, 23.036], [-5.104, -0.28, 23.075], [-3.079, -5.911, 23.059]]}, "structure_relaxed_in_r2scan": {"lattice_angstrom": [[-8.027, 0.0, 0.0], [-4.013, -11.351, 0.0], [1.999, 1.901, 40.334]], "species": ["Al", "Al", "Al", "Al", "Cu", "Cu", "Cu", "Cu", "Cu", "Cu", "Cu", "Cu", "Al", "Al", "Al", "Al", "Al", "Al", "Cu", "Cu", "Al", "Al", "Al", "Al", "Ge", "Ge", "Ge", "Ge", "Ge", "Ge", "Ge", "Ge", "Ge", "Ge", "Ge", "Ge", "Ge", "Ge", "Ge", "Ge", "Ge", "Ge", "Ge", "Ge", "Ge", "Ge", "Ge", "Ge", "Ge", "Ge", "Ge", "Ge", "Ge", "Ge", "Ge", "Ge", "Ge", "Ge", "Ge", "Ge", "Ge", "Ge", "Ge", "Ge", "Ge", "Ge", "Ge", "Ge", "Ge", "Ge", "Ge", "Ge", "Ge", "Ge", "Ge", "Ge", "Ge", "Ge", "Ge", "Ge", "Ge", "Ge", "Ge", "Ge", "Ge", "Ge", "Ge", "Ge", "Ge", "Ge", "Ge", "Ge", "Ge", "Ge", "Ge", "Ge", "Ge", "Ge", "Ge", "Ge", "Ge", "Ge", "Ge", "Ge", "Ge", "Ge", "Ge", "Ge", "Ge", "Ge", "Ge", "Ge", "Ge", "Ge", "Ge", "Ge", "Ge", "Ge", "Ge", "Ge", "Ge", "Ge", "Ge", "Ge", "Ge", "Ge", "Ge", "Ge", "Al", "Al", "Al", "Al", "Cu", "Cu", "Al", "Al", "Al", "Al", "Al", "Al", "Cu", "Cu", "Cu", "Cu", "Cu", "Cu", "Cu", "Cu", "Al", "Al", "Al", "Al", "Al", "Al", "Cu", "Cu", "Al", "Al", "Al", "Al", "Cu", "Cu", "Cu", "Cu", "Cu", "Cu", "Cu", "Cu", "Al", "Al", "Al", "Al", "Al", "Al", "Cu", "Cu", "Al", "Al", "Al", "Al", "Cu", "Cu", "Cu", "Cu", "Cu", "Cu", "Cu", "Cu", "Al", "Al", "Al", "Al", "Al", "Al", "Cu", "Cu"], "cartesian_positions_angstrom": [[-6.996, -6.09, -17.178], [-0.828, -0.403, -17.173], [-6.794, -9.342, -16.787], [-8.934, -3.714, -16.77], [-9.029, -9.944, -15.977], [-3.28, -4.19, -15.935], [-9.308, -5.918, -15.846], [-2.967, -0.209, -15.83], [-2.993, -7.712, -15.704], [-5.068, -2.034, -15.7], [-6.861, -0.243, -15.678], [-5.135, -5.902, -15.657], [-5.146, -8.257, -14.786], [-7.45, -2.496, -14.781], [-8.719, -7.933, -14.548], [-2.86, -2.179, -14.494], [-7.388, -5.542, -14.342], [-4.938, -11.322, -14.3], [-9.367, -4.006, -14.259], [-6.96, -9.694, -14.255], [-5.218, -3.976, -14.198], [-10.862, -9.648, -14.175], [-4.765, -0.161, -14.058], [-3.128, -5.825, -14.048], [-6.082, -8.549, -12.203], [-8.128, -1.363, -12.168], [-7.932, -6.933, -12.127], [-1.967, -2.972, -12.111], [-6.023, -2.904, -12.04], [-10.009, -8.521, -12.048], [-3.975, -7.042, -12.033], [-4.064, -1.408, -11.992], [-5.918, -9.916, -10.111], [-7.934, -0.004, -10.094], [-9.931, -9.936, -10.033], [-8.119, -5.662, -10.017], [-2.118, -4.28, -10.023], [-3.906, 0.01, -10.007], [-6.117, -4.251, -9.996], [-4.122, -5.694, -9.998], [-6.016, -8.528, -8.057], [-8.021, -1.396, -8.049], [-2.004, -2.833, -8.034], [-10.03, -8.52, -8.028], [-8.032, -7.104, -8.029], [-6.027, -2.82, -8.014], [-3.998, -1.416, -8.016], [-4.024, -7.108, -8.007], [-10.033, -9.932, -6.02], [-6.02, -9.932, -6.02], [-6.02, -4.257, -6.02], [-2.007, -4.257, -6.02], [-8.027, -5.676, -6.02], [-4.013, -5.676, -6.02], [-8.027, -11.351, -6.02], [-4.013, -11.351, -6.02], [-8.027, -7.095, -4.013], [-4.013, -7.095, -4.013], [-4.013, -1.419, -4.013], [-8.027, -1.419, -4.013], [-6.02, -2.838, -4.013], [-2.007, -2.838, -4.013], [-6.02, -8.514, -4.013], [-10.033, -8.514, -4.013], [-6.02, -4.257, -2.007], [-2.007, -4.257, -2.007], [-6.02, -9.932, -2.007], [-10.033, -9.932, -2.007], [-8.027, -11.351, -2.007], [-4.013, -11.351, -2.007], [-4.013, -5.676, -2.007], [-8.027, -5.676, -2.007], [-4.013, -1.419, 0.0], [-8.027, -1.419, 0.0], [-4.013, -7.095, 0.0], [-8.027, -7.095, 0.0], [-6.02, -8.514, 0.0], [-10.033, -8.514, 0.0], [-2.007, -2.838, 0.0], [-6.02, -2.838, 0.0], [-6.02, -9.932, 2.007], [-10.033, -9.932, 2.007], [-2.007, -4.257, 2.007], [-6.02, -4.257, 2.007], [-4.013, -5.676, 2.007], [-8.027, -5.676, 2.007], [-4.013, -11.351, 2.007], [-8.027, -11.351, 2.007], [-4.013, -7.095, 4.013], [-8.027, -7.095, 4.013], [-8.027, -1.419, 4.013], [-4.013, -1.419, 4.013], [-2.007, -2.838, 4.013], [-6.02, -2.838, 4.013], [-10.033, -8.514, 4.013], [-6.02, -8.514, 4.013], [-2.007, -4.257, 6.02], [-6.02, -4.257, 6.02], [-10.033, -9.932, 6.02], [-6.02, -9.932, 6.02], [-4.013, -11.351, 6.02], [-8.027, -11.351, 6.02], [-8.027, -5.676, 6.02], [-4.013, -5.676, 6.02], [-6.01, -8.5, 8.006], [-8.022, -1.437, 8.013], [-2.023, -2.84, 8.014], [-4.018, -1.424, 8.033], [-8.031, -7.088, 8.026], [-10.028, -8.503, 8.027], [-4.018, -7.08, 8.056], [-6.027, -2.86, 8.047], [-5.913, -9.913, 9.995], [-7.931, -0.004, 9.993], [-2.118, -4.267, 10.003], [-7.918, -11.326, 10.019], [-9.943, -9.945, 10.014], [-8.133, -5.67, 10.028], [-6.116, -4.253, 10.09], [-4.118, -5.692, 10.107], [-1.959, -2.848, 11.986], [-6.064, -8.564, 12.029], [-8.057, -7.086, 12.041], [-8.026, -1.354, 12.035], [-4.057, -1.285, 12.104], [-10.133, -8.675, 12.123], [-5.922, -2.895, 12.163], [-3.956, -7.059, 12.196], [-6.914, -9.785, 14.04], [-9.29, -4.097, 14.051], [-7.206, -5.961, 14.169], [-0.811, -0.281, 14.19], [-3.08, -5.916, 14.247], [-4.688, -0.252, 14.25], [-5.104, -4.289, 14.291], [-10.681, -10.068, 14.333], [-3.169, -2.079, 14.486], [-9.348, -7.678, 14.54], [-6.606, -1.762, 14.773], [-4.897, -7.351, 14.778], [-4.908, -9.708, 15.647], [-7.198, -4.015, 15.669], [-0.963, -2.223, 15.692], [-7.051, -7.898, 15.696], [-3.063, -4.05, 15.821], [-8.76, -9.694, 15.838], [-2.75, -0.069, 15.926], [-9.042, -5.668, 15.968], [-5.125, -0.546, 16.761], [-3.252, -6.269, 16.778], [-5.204, -3.857, 17.162], [-11.075, -9.522, 17.168], [-2.94, -2.16, 17.282], [-8.96, -7.818, 17.321], [-4.999, -7.819, 17.261], [-6.971, -2.096, 17.268], [-6.904, -6.021, 17.312], [-0.778, -0.351, 17.347], [-8.739, -3.706, 17.7], [-6.703, -9.453, 17.622], [-9.01, -9.94, 18.524], [-3.053, -4.274, 18.485], [-3.069, -0.274, 18.666], [-9.126, -5.922, 18.668], [-4.95, -5.888, 18.76], [-6.869, -0.194, 18.774], [-2.991, -7.58, 18.852], [-4.971, -1.918, 18.832], [-7.286, -2.393, 19.747], [-5.259, -8.102, 19.747], [-1.138, -0.063, 20.131], [-7.18, -5.752, 20.126], [-5.051, -4.024, 20.152], [-11.028, -9.688, 20.171], [-7.026, -9.7, 20.146], [-9.052, -4.013, 20.178], [-8.898, -7.962, 20.198], [-2.9, -2.299, 20.194], [-2.792, -5.61, 20.576], [-8.792, -11.32, 20.577], [-7.093, -0.444, 21.492], [-5.06, -6.132, 21.471], [-5.194, -2.167, 21.55], [-3.1, -7.824, 21.563], [-6.952, -7.791, 21.656], [-0.968, -2.088, 21.658], [-4.998, -9.439, 21.838], [-7.066, -3.774, 21.8], [-9.372, -4.26, 22.702], [-7.338, -10.006, 22.624], [-3.258, -2.009, 22.978], [-9.172, -7.69, 23.013], [-7.114, -5.895, 23.005], [-1.096, -0.2, 23.043], [-5.092, -0.265, 23.058], [-3.05, -5.893, 23.064]]}}, {"contact_face": "(31-1)", "contact_strains_percent": [0.8, -5.9], "area_angstrom2": 91.1, "formula": "Al48Cu46Ge104", "electron_barrier_eV": 0.58, "hole_barrier_eV": 0.07, "interface_energy_J_per_m2": 1.08, "k_mesh": [4, 2, 1], "largest_force_eV_per_angstrom": 0.042, "relaxation_settled": true, "thickest_mixed_layer_angstrom": 0.0, "contact_atoms": 94, "contact_atoms_over_3.6_angstrom_from_the_semiconductors": 67, "structure_from_the_learned_potential": {"lattice_angstrom": [[-8.027, 0.0, 0.0], [-4.013, -11.351, 0.0], [0.211, 0.197, 40.374]], "species": ["Cu", "Cu", "Al", "Al", "Cu", "Cu", "Cu", "Cu", "Al", "Al", "Al", "Al", "Cu", "Cu", "Cu", "Cu", "Al", "Al", "Al", "Al", "Cu", "Cu", "Ge", "Ge", "Ge", "Ge", "Ge", "Ge", "Ge", "Ge", "Ge", "Ge", "Ge", "Ge", "Ge", "Ge", "Ge", "Ge", "Ge", "Ge", "Ge", "Ge", "Ge", "Ge", "Ge", "Ge", "Ge", "Ge", "Ge", "Ge", "Ge", "Ge", "Ge", "Ge", "Ge", "Ge", "Ge", "Ge", "Ge", "Ge", "Ge", "Ge", "Ge", "Ge", "Ge", "Ge", "Ge", "Ge", "Ge", "Ge", "Ge", "Ge", "Ge", "Ge", "Ge", "Ge", "Ge", "Ge", "Ge", "Ge", "Ge", "Ge", "Ge", "Ge", "Ge", "Ge", "Ge", "Ge", "Ge", "Ge", "Ge", "Ge", "Ge", "Ge", "Ge", "Ge", "Ge", "Ge", "Ge", "Ge", "Ge", "Ge", "Ge", "Ge", "Ge", "Ge", "Ge", "Ge", "Ge", "Ge", "Ge", "Ge", "Ge", "Ge", "Ge", "Ge", "Ge", "Ge", "Ge", "Ge", "Ge", "Ge", "Ge", "Ge", "Ge", "Ge", "Al", "Al", "Al", "Al", "Cu", "Cu", "Cu", "Cu", "Al", "Al", "Al", "Al", "Cu", "Cu", "Cu", "Al", "Al", "Cu", "Cu", "Cu", "Al", "Al", "Al", "Al", "Cu", "Cu", "Cu", "Cu", "Al", "Al", "Al", "Al", "Cu", "Cu", "Al", "Al", "Cu", "Cu", "Cu", "Cu", "Al", "Al", "Al", "Al", "Cu", "Cu", "Cu", "Cu", "Al", "Al", "Al", "Al", "Cu", "Cu", "Al", "Al", "Cu", "Cu", "Cu", "Cu", "Al", "Al", "Al", "Al", "Cu", "Cu", "Cu", "Cu", "Al", "Al", "Al", "Al"], "cartesian_positions_angstrom": [[-1.089, -2.901, -16.165], [-3.022, -8.569, -16.115], [-7.182, -4.439, -15.897], [-9.057, -10.064, -15.895], [-4.972, -10.119, -15.815], [-3.072, -4.434, -15.805], [-3.071, -0.206, -15.608], [-5.138, -5.873, -15.58], [-7.163, -6.953, -14.89], [-5.263, -1.175, -14.874], [-0.913, -0.855, -14.618], [-2.893, -6.491, -14.522], [-3.015, -2.36, -14.419], [-7.209, -2.59, -14.429], [-4.902, -8.064, -14.408], [-9.091, -8.248, -14.382], [-4.974, -3.804, -14.312], [-6.799, -9.586, -14.182], [-11.196, -10.083, -14.076], [-9.37, -4.286, -14.037], [-7.012, -4.945, -13.447], [-8.901, -10.618, -13.421], [-7.907, -6.962, -12.198], [-4.184, -1.315, -12.21], [-8.067, -1.305, -12.192], [-3.88, -7.13, -12.191], [-2.053, -2.753, -12.094], [-6.123, -2.931, -12.055], [-5.964, -8.516, -12.04], [-9.936, -8.634, -12.042], [-4.063, -5.686, -10.142], [-8.133, -5.659, -10.076], [-2.103, -4.204, -10.082], [-11.946, -11.323, -10.084], [-5.955, -9.949, -10.052], [-3.94, -0.046, -10.053], [-6.1, -4.294, -10.018], [-9.909, -9.942, -9.974], [-4.021, -7.068, -8.071], [-8.017, -1.41, -8.06], [-8.038, -7.077, -8.05], [-6.019, -8.512, -8.043], [-2.006, -2.844, -8.033], [-6.016, -2.841, -8.025], [-3.998, -1.425, -8.023], [-10.035, -8.492, -8.007], [-10.033, -9.932, -6.02], [-6.02, -9.932, -6.02], [-6.02, -4.257, -6.02], [-2.007, -4.257, -6.02], [-8.027, -5.676, -6.02], [-4.013, -5.676, -6.02], [-8.027, -11.351, -6.02], [-4.013, -11.351, -6.02], [-8.027, -7.095, -4.013], [-4.013, -7.095, -4.013], [-4.013, -1.419, -4.013], [-8.027, -1.419, -4.013], [-6.02, -2.838, -4.013], [-2.007, -2.838, -4.013], [-6.02, -8.514, -4.013], [-10.033, -8.514, -4.013], [-6.02, -4.257, -2.007], [-2.007, -4.257, -2.007], [-6.02, -9.932, -2.007], [-10.033, -9.932, -2.007], [-8.027, -11.351, -2.007], [-4.013, -11.351, -2.007], [-4.013, -5.676, -2.007], [-8.027, -5.676, -2.007], [-4.013, -1.419, 0.0], [-8.027, -1.419, 0.0], [-4.013, -7.095, 0.0], [-8.027, -7.095, 0.0], [-6.02, -8.514, 0.0], [-10.033, -8.514, 0.0], [-2.007, -2.838, 0.0], [-6.02, -2.838, 0.0], [-6.02, -9.932, 2.007], [-10.033, -9.932, 2.007], [-2.007, -4.257, 2.007], [-6.02, -4.257, 2.007], [-4.013, -5.676, 2.007], [-8.027, -5.676, 2.007], [-4.013, -11.351, 2.007], [-8.027, -11.351, 2.007], [-4.013, -7.095, 4.013], [-8.027, -7.095, 4.013], [-8.027, -1.419, 4.013], [-4.013, -1.419, 4.013], [-2.007, -2.838, 4.013], [-6.02, -2.838, 4.013], [-10.033, -8.514, 4.013], [-6.02, -8.514, 4.013], [-2.007, -4.257, 6.02], [-6.02, -4.257, 6.02], [-10.033, -9.932, 6.02], [-6.02, -9.932, 6.02], [-4.013, -11.351, 6.02], [-8.027, -11.351, 6.02], [-8.027, -5.676, 6.02], [-4.013, -5.676, 6.02], [-6.012, -8.494, 8.009], [-2.017, -2.84, 8.02], [-10.028, -8.5, 8.017], [-4.019, -1.421, 8.045], [-8.025, -1.42, 8.042], [-6.034, -2.859, 8.048], [-4.015, -7.071, 8.056], [-8.032, -7.074, 8.059], [-5.927, -9.93, 9.988], [-9.955, -9.898, 10.024], [-7.946, -11.32, 10.04], [-2.091, -4.249, 10.026], [-11.94, -11.34, 10.048], [-6.114, -4.265, 10.081], [-4.098, -5.676, 10.105], [-8.129, -5.69, 10.116], [-6.068, -8.543, 12.006], [-1.916, -2.878, 12.051], [-5.963, -2.844, 12.092], [-4.02, -1.322, 12.114], [-8.036, -1.318, 12.145], [-10.117, -8.658, 12.135], [-3.969, -7.05, 12.172], [-8.031, -7.095, 12.187], [-6.624, -10.12, 13.884], [-10.922, -10.287, 13.958], [-9.385, -4.451, 13.998], [-5.02, -4.125, 14.054], [-7.112, -5.947, 14.21], [-4.729, -0.252, 14.251], [-0.794, -0.463, 14.29], [-3.312, -6.048, 14.299], [-3.022, -1.961, 14.51], [-5.273, -7.632, 14.556], [-6.705, -1.697, 14.697], [-9.096, -7.098, 14.719], [-2.972, -8.284, 15.495], [-0.921, -2.549, 15.592], [-4.895, -9.773, 15.664], [-8.872, -9.706, 15.659], [-7.16, -4.146, 15.732], [-3.139, -4.045, 15.736], [-6.905, -11.265, 16.041], [-5.143, -5.564, 16.076], [-5.08, -0.904, 16.827], [-7.2, -6.662, 16.81], [-2.787, -6.168, 16.882], [-0.632, -0.473, 16.918], [-4.865, -7.816, 17.171], [-2.866, -2.138, 17.216], [-7.044, -2.317, 17.287], [-9.126, -8.003, 17.275], [-9.302, -3.937, 17.578], [-11.21, -9.596, 17.56], [-6.766, -9.23, 17.554], [-4.825, -3.512, 17.594], [-8.908, -10.227, 18.316], [-6.948, -4.582, 18.288], [-4.984, -6.04, 18.672], [-2.918, -0.344, 18.668], [-6.922, -0.347, 18.696], [-8.989, -6.034, 18.675], [-0.953, -1.823, 19.017], [-2.985, -7.489, 19.022], [-3.101, -2.843, 19.775], [-5.092, -8.541, 19.768], [-8.696, -8.13, 19.815], [-6.691, -2.468, 19.814], [-10.83, -9.73, 20.122], [-8.847, -4.07, 20.112], [-5.037, -4.242, 20.158], [-7.035, -9.911, 20.154], [-7.185, -5.856, 20.431], [-5.151, -0.168, 20.443], [-4.735, -11.132, 20.495], [-2.769, -5.445, 20.488], [-2.863, -0.802, 21.249], [-4.88, -6.49, 21.248], [-2.89, -7.941, 21.61], [-0.906, -2.278, 21.594], [-4.912, -2.282, 21.587], [-6.905, -7.96, 21.588], [-6.959, -3.754, 21.928], [-8.93, -9.411, 21.943], [-9.118, -4.761, 22.678], [-11.056, -10.435, 22.706], [-6.592, -10.05, 22.707], [-4.65, -4.377, 22.719], [-4.778, -0.312, 22.974], [-6.801, -5.999, 22.964], [-3.013, -6.167, 23.103], [-0.946, -0.484, 23.056], [-5.127, -7.796, 23.408], [-3.157, -2.117, 23.391], [-6.743, -1.699, 23.414], [-8.753, -7.334, 23.43]]}, "structure_relaxed_in_r2scan": {"lattice_angstrom": [[-8.027, 0.0, 0.0], [-4.013, -11.351, 0.0], [0.212, 0.177, 40.367]], "species": ["Cu", "Cu", "Al", "Al", "Cu", "Cu", "Cu", "Cu", "Al", "Al", "Al", "Al", "Cu", "Cu", "Cu", "Cu", "Al", "Al", "Al", "Al", "Cu", "Cu", "Ge", "Ge", "Ge", "Ge", "Ge", "Ge", "Ge", "Ge", "Ge", "Ge", "Ge", "Ge", "Ge", "Ge", "Ge", "Ge", "Ge", "Ge", "Ge", "Ge", "Ge", "Ge", "Ge", "Ge", "Ge", "Ge", "Ge", "Ge", "Ge", "Ge", "Ge", "Ge", "Ge", "Ge", "Ge", "Ge", "Ge", "Ge", "Ge", "Ge", "Ge", "Ge", "Ge", "Ge", "Ge", "Ge", "Ge", "Ge", "Ge", "Ge", "Ge", "Ge", "Ge", "Ge", "Ge", "Ge", "Ge", "Ge", "Ge", "Ge", "Ge", "Ge", "Ge", "Ge", "Ge", "Ge", "Ge", "Ge", "Ge", "Ge", "Ge", "Ge", "Ge", "Ge", "Ge", "Ge", "Ge", "Ge", "Ge", "Ge", "Ge", "Ge", "Ge", "Ge", "Ge", "Ge", "Ge", "Ge", "Ge", "Ge", "Ge", "Ge", "Ge", "Ge", "Ge", "Ge", "Ge", "Ge", "Ge", "Ge", "Ge", "Ge", "Ge", "Ge", "Al", "Al", "Al", "Al", "Cu", "Cu", "Cu", "Cu", "Al", "Al", "Al", "Al", "Cu", "Cu", "Cu", "Al", "Al", "Cu", "Cu", "Cu", "Al", "Al", "Al", "Al", "Cu", "Cu", "Cu", "Cu", "Al", "Al", "Al", "Al", "Cu", "Cu", "Al", "Al", "Cu", "Cu", "Cu", "Cu", "Al", "Al", "Al", "Al", "Cu", "Cu", "Cu", "Cu", "Al", "Al", "Al", "Al", "Cu", "Cu", "Al", "Al", "Cu", "Cu", "Cu", "Cu", "Al", "Al", "Al", "Al", "Cu", "Cu", "Cu", "Cu", "Al", "Al", "Al", "Al"], "cartesian_positions_angstrom": [[-1.105, -2.878, -16.147], [-3.012, -8.552, -16.119], [-7.197, -4.413, -15.894], [-9.042, -10.046, -15.884], [-4.976, -10.083, -15.826], [-3.082, -4.403, -15.812], [-3.05, -0.18, -15.613], [-5.15, -5.833, -15.552], [-7.173, -6.939, -14.887], [-5.254, -1.154, -14.888], [-0.898, -0.824, -14.612], [-2.897, -6.481, -14.564], [-3.001, -2.329, -14.4], [-7.21, -2.565, -14.422], [-4.888, -8.052, -14.39], [-9.098, -8.243, -14.362], [-4.968, -3.772, -14.295], [-6.796, -9.588, -14.148], [-11.161, -10.093, -14.136], [-9.37, -4.301, -14.036], [-6.999, -4.937, -13.468], [-8.907, -10.626, -13.414], [-7.861, -6.906, -12.167], [-4.205, -1.318, -12.189], [-8.094, -1.335, -12.154], [-3.854, -7.143, -12.185], [-2.059, -2.781, -12.062], [-6.143, -2.947, -12.033], [-5.966, -8.508, -12.008], [-9.9, -8.641, -12.039], [-4.072, -5.699, -10.13], [-8.138, -5.651, -10.038], [-2.119, -4.223, -10.06], [-11.941, -11.323, -10.077], [-5.949, -9.958, -10.034], [-3.927, -0.06, -10.029], [-6.099, -4.295, -9.991], [-9.898, -9.955, -9.973], [-4.029, -7.082, -8.068], [-8.009, -1.415, -8.058], [-8.046, -7.09, -8.038], [-6.026, -8.515, -8.036], [-1.998, -2.845, -8.027], [-6.008, -2.839, -8.014], [-3.99, -1.436, -8.009], [-10.043, -8.502, -8.009], [-10.033, -9.932, -6.02], [-6.02, -9.932, -6.02], [-6.02, -4.257, -6.02], [-2.007, -4.257, -6.02], [-8.027, -5.676, -6.02], [-4.013, -5.676, -6.02], [-8.027, -11.351, -6.02], [-4.013, -11.351, -6.02], [-8.027, -7.095, -4.013], [-4.013, -7.095, -4.013], [-4.013, -1.419, -4.013], [-8.027, -1.419, -4.013], [-6.02, -2.838, -4.013], [-2.007, -2.838, -4.013], [-6.02, -8.514, -4.013], [-10.033, -8.514, -4.013], [-6.02, -4.257, -2.007], [-2.007, -4.257, -2.007], [-6.02, -9.932, -2.007], [-10.033, -9.932, -2.007], [-8.027, -11.351, -2.007], [-4.013, -11.351, -2.007], [-4.013, -5.676, -2.007], [-8.027, -5.676, -2.007], [-4.013, -1.419, 0.0], [-8.027, -1.419, 0.0], [-4.013, -7.095, 0.0], [-8.027, -7.095, 0.0], [-6.02, -8.514, 0.0], [-10.033, -8.514, 0.0], [-2.007, -2.838, 0.0], [-6.02, -2.838, 0.0], [-6.02, -9.932, 2.007], [-10.033, -9.932, 2.007], [-2.007, -4.257, 2.007], [-6.02, -4.257, 2.007], [-4.013, -5.676, 2.007], [-8.027, -5.676, 2.007], [-4.013, -11.351, 2.007], [-8.027, -11.351, 2.007], [-4.013, -7.095, 4.013], [-8.027, -7.095, 4.013], [-8.027, -1.419, 4.013], [-4.013, -1.419, 4.013], [-2.007, -2.838, 4.013], [-6.02, -2.838, 4.013], [-10.033, -8.514, 4.013], [-6.02, -8.514, 4.013], [-2.007, -4.257, 6.02], [-6.02, -4.257, 6.02], [-10.033, -9.932, 6.02], [-6.02, -9.932, 6.02], [-4.013, -11.351, 6.02], [-8.027, -11.351, 6.02], [-8.027, -5.676, 6.02], [-4.013, -5.676, 6.02], [-6.008, -8.504, 8.006], [-2.012, -2.844, 8.01], [-10.026, -8.508, 8.009], [-4.012, -1.431, 8.039], [-8.02, -1.431, 8.036], [-6.03, -2.858, 8.034], [-4.014, -7.084, 8.047], [-8.03, -7.091, 8.051], [-5.91, -9.952, 9.978], [-9.946, -9.922, 10.003], [-7.932, -11.338, 10.032], [-2.097, -4.263, 10.001], [-11.929, -11.372, 10.054], [-6.117, -4.281, 10.045], [-4.103, -5.693, 10.09], [-8.132, -5.704, 10.098], [-6.058, -8.564, 11.992], [-1.917, -2.92, 12.035], [-5.964, -2.881, 12.059], [-4.022, -1.348, 12.11], [-8.034, -1.353, 12.159], [-10.121, -8.681, 12.101], [-3.959, -7.059, 12.171], [-8.028, -7.107, 12.183], [-6.622, -10.119, 13.881], [-10.918, -10.276, 13.965], [-9.386, -4.452, 13.996], [-5.008, -4.088, 14.068], [-7.112, -5.951, 14.215], [-4.722, -0.247, 14.247], [-0.805, -0.457, 14.305], [-3.317, -6.046, 14.304], [-3.013, -1.924, 14.542], [-5.279, -7.601, 14.588], [-6.708, -1.641, 14.76], [-9.098, -7.082, 14.742], [-2.971, -8.286, 15.498], [-0.928, -2.552, 15.596], [-4.884, -9.76, 15.665], [-8.854, -9.691, 15.661], [-7.172, -4.133, 15.722], [-3.127, -4.035, 15.739], [-6.877, -11.235, 16.055], [-5.144, -5.526, 16.077], [-5.033, -0.899, 16.844], [-7.197, -6.647, 16.804], [-2.804, -6.163, 16.881], [-0.617, -0.467, 16.906], [-4.871, -7.8, 17.164], [-2.847, -2.124, 17.231], [-7.022, -2.295, 17.274], [-9.126, -7.982, 17.276], [-9.302, -3.929, 17.572], [-11.215, -9.567, 17.57], [-6.769, -9.202, 17.57], [-4.812, -3.496, 17.603], [-8.914, -10.22, 18.322], [-6.961, -4.569, 18.293], [-4.993, -6.03, 18.671], [-2.904, -0.321, 18.674], [-6.906, -0.333, 18.684], [-8.982, -6.02, 18.67], [-0.922, -1.814, 18.984], [-2.976, -7.47, 19.015], [-3.088, -2.816, 19.78], [-5.074, -8.534, 19.775], [-8.7, -8.13, 19.819], [-6.696, -2.457, 19.824], [-10.831, -9.726, 20.13], [-8.858, -4.059, 20.116], [-5.031, -4.223, 20.149], [-7.018, -9.886, 20.149], [-7.193, -5.84, 20.441], [-5.139, -0.15, 20.442], [-4.735, -11.136, 20.489], [-2.78, -5.431, 20.49], [-2.881, -0.79, 21.266], [-4.89, -6.487, 21.239], [-2.895, -7.926, 21.605], [-0.906, -2.265, 21.596], [-4.914, -2.273, 21.59], [-6.912, -7.943, 21.592], [-6.948, -3.737, 21.938], [-8.926, -9.396, 21.959], [-9.124, -4.745, 22.674], [-11.06, -10.433, 22.696], [-6.586, -10.034, 22.704], [-4.654, -4.388, 22.713], [-4.775, -0.318, 22.987], [-6.806, -6.0, 22.968], [-3.016, -6.16, 23.103], [-0.95, -0.47, 23.042], [-5.111, -7.769, 23.403], [-3.145, -2.114, 23.381], [-6.759, -1.684, 23.417], [-8.759, -7.321, 23.438]]}}], "notes_on_the_results": {"notes": ["at hole barriers under 0.02 eV the Fermi level is inside r²SCAN's own valence band, whose holes may hold the barrier up", "the search could add or remove atoms at the chemical potentials given, as if from a reservoir, and the interface energy includes what that gained; had the two crystals been their only source, with pure elements left over, the same cells would give 1.13 J/m², or less if those elements reacted in turn"]}, "run_times": ["structure search with the learned potential PET-MAD, 4 runs (196 to 220 atoms): 690 to 1,180 s each on 16 vCPUs (AMD EPYC, Intel Xeon).", "r²SCAN relaxation in our DFT code, 3 runs (196 to 198 atoms): 390 to 598 s each on 16 vCPUs (Intel Xeon).", "r²SCAN single point in our DFT code (196 atoms): 956 s on 60 vCPUs (Intel Xeon).", "r²SCAN relaxation in our DFT code (220 atoms): 161 s on 60 vCPUs (AMD EPYC).", "r²SCAN single point in our DFT code, 3 runs (196 to 220 atoms): 144 to 383 s each on 60 vCPUs (AMD EPYC, Intel Xeon)."]}